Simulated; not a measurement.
{"material": "Si₀.₄₃₇₅Ge₀.₅₆₂₅/Si₀.₇₅Ge₀.₂₅ on Si₀.₇₅Ge₀.₂₅(001)", "family": "junctions of silicon, germanium and tin", "design": {"substrate": "Si0.75Ge0.25", "face": "001", "first": "Si0.4375Ge0.5625", "second": "Si0.75Ge0.25"}, "junction": "Si₀.₄₃₇₅Ge₀.₅₆₂₅/Si₀.₇₅Ge₀.₂₅ on Si₀.₇₅Ge₀.₂₅(001)", "substrate": "Si0.75Ge0.25", "face": "001", "method": "VASP. Each layer is strained to the substrate's lattice and relaxed in r²SCAN+rVV10. Its band edges are HSE06's, plus the shift that spin–orbit coupling gives the valence edge in r²SCAN. A superlattice of the two, relaxed in r²SCAN, lines them up. An alloy's conduction edge is the centre of its lowest unfolded valley. Its valence edge comes from the centre of its cell's three top levels, split again by the standard three-band formula, with its parents' calculated splitting under this strain and the cell's own strength of spin–orbit coupling.", "check_against_measurements": {"summary": "Against 19 measured junctions on (001), the barrier for holes missed by 0.10 eV on average, which passed narrowly. Most were measured by only one laboratory each, 17 have pure silicon as one side, and only three differ in tin, by up to 10%. The four barriers for electrons all join silicon to alloys with at most 35% germanium, so those in germanium-rich or tin alloys are unchecked, as are junctions of germanium with its tin alloys, the (110) face and the gaps.", "properties": {"barrier for holes": {"bar": "met", "least_change_taken_as_resolved": "0.2 eV"}, "barrier for electrons": {"bar": "missed, with only four measured junctions against the six needed, though those were 0.05 eV off on average", "least_change_taken_as_resolved": "0.2 eV"}}}, "limits": "The atoms are at rest and the interfaces abrupt. Each layer is taken as coherent and uniform, whether or not it could be grown so. This method's gaps are mostly too small, by up to about 0.3 eV in cubic III–V compounds, 0.5 in cubic II–VI ones and 0.9 in ZnO, so it can close a narrow gap that is really open. Against the centre of the top levels in cells of 256 atoms, in r²SCAN without spin–orbit coupling, an alloy's valence edge was mostly within 0.04 eV, but up to 0.12 too low in alloys of very unlike anions, whose highest, partly localised level lay up to 0.18 above it. The small cell also mixes the valleys, so the conduction edge can lie 0.3 eV above the cell's lowest level, and is then uncertain by about 0.1.", "definition": "A barrier is the step in energy that a carrier meets in passing from the first layer into the second, as the mean of the superlattice's two interfaces. For electrons it is the second layer's conduction edge less the first's, and for holes the first layer's valence edge less the second's.", "barriers_eV": {"HSE06": {"electrons": -0.153, "holes": 0.295}, "HSE06 with spin–orbit coupling": {"electrons": -0.153, "holes": 0.319}}, "alignment_as_calculated": "of type II, with electrons in the second layer and holes in the first, whose edges lie 0.70 eV apart, though its smaller barrier is near enough to zero for the method's error to change the type", "first_layer": {"material": "Si0.4375Ge0.5625", "cell": "one special quasirandom structure of 32 atoms", "unstrained_a_by_Vegards_law_A": 5.555, "mean_strain_in_plane_percent": -1.24, "strain_along_growth_axis_percent": 0.64, "mean_tensile_stress_in_plane_GPa": -1.8, "mean_bond_lengths_A": {"Ge–Ge": 2.427, "Si–Ge": 2.385, "Si–Si": 2.347}, "band_gap_eV": {"HSE06": 0.918, "HSE06 with spin–orbit coupling": 0.854}, "HSE06_valleys_above_conduction_edge_eV": {"Δ": [0.0, 0.0, 0.15], "X": [0.13, 0.14, 0.28], "L": [0.47, 0.48, 0.48, 0.46], "Γ": [1.5]}, "splitting_of_top_two_valence_bands_from_its_parents_under_this_strain_eV": 0.079, "small_cells_own_highest_level_above_the_valence_edge_eV": 0.001, "structure_before_relaxing": {"cell_A": [[7.758, 0.0, 0.0], [0.0, 7.758, 0.0], [0.0, 0.0, 11.241]], "symbols": ["Si", "Ge", "Ge", "Si", "Si", "Si", "Ge", "Si", "Ge", "Ge", "Si", "Si", "Ge", "Ge", "Si", "Ge", "Ge", "Si", "Ge", "Si", "Ge", "Si", "Ge", "Ge", "Ge", "Ge", "Si", "Ge", "Ge", "Si", "Si", "Ge"], "positions_A": [[0.0, 0.0, 0.703], [1.94, 0.0, 2.108], [1.94, 1.94, 3.513], [0.0, 1.94, 4.918], [0.0, 0.0, 6.323], [1.94, 0.0, 7.728], [1.94, 1.94, 9.134], [0.0, 1.94, 10.539], [0.0, 3.879, 0.703], [1.94, 3.879, 2.108], [1.94, 5.819, 3.513], [0.0, 5.819, 4.918], [0.0, 3.879, 6.323], [1.94, 3.879, 7.728], [1.94, 5.819, 9.134], [0.0, 5.819, 10.539], [3.879, 0.0, 0.703], [5.819, 0.0, 2.108], [5.819, 1.94, 3.513], [3.879, 1.94, 4.918], [3.879, 0.0, 6.323], [5.819, 0.0, 7.728], [5.819, 1.94, 9.134], [3.879, 1.94, 10.539], [3.879, 3.879, 0.703], [5.819, 3.879, 2.108], [5.819, 5.819, 3.513], [3.879, 5.819, 4.918], [3.879, 3.879, 6.323], [5.819, 3.879, 7.728], [5.819, 5.819, 9.134], [3.879, 5.819, 10.539]]}, "structure_after_relaxing": {"cell_A": [[7.758, 0.0, 0.0], [0.0, 7.758, 0.0], [0.0, 0.0, 11.181]], "symbols": ["Si", "Ge", "Ge", "Si", "Si", "Si", "Ge", "Si", "Ge", "Ge", "Si", "Si", "Ge", "Ge", "Si", "Ge", "Ge", "Si", "Ge", "Si", "Ge", "Si", "Ge", "Ge", "Ge", "Ge", "Si", "Ge", "Ge", "Si", "Si", "Ge"], "positions_A": [[-0.029, 0.014, 0.699], [1.906, -0.02, 2.101], [1.933, 1.932, 3.551], [-0.008, 1.908, 4.935], [-0.001, -0.014, 6.289], [1.907, -0.023, 7.669], [1.901, 1.899, 9.086], [-0.01, 1.908, 10.504], [-0.0, 3.865, 0.671], [1.927, 3.902, 2.13], [1.904, 5.829, 3.519], [-0.006, 5.852, 4.882], [-0.03, 3.893, 6.26], [1.927, 3.899, 7.697], [1.93, 5.854, 9.057], [-0.008, 5.854, 10.449], [3.909, -0.016, 0.726], [5.852, -0.022, 2.102], [5.826, 1.9, 3.522], [3.888, 1.926, 4.911], [3.879, 0.013, 6.318], [5.85, -0.021, 7.669], [5.857, 1.933, 9.057], [3.887, 1.928, 10.477], [3.879, 3.897, 0.699], [5.831, 3.901, 2.13], [5.856, 5.855, 3.494], [3.886, 5.831, 4.853], [3.91, 3.864, 6.289], [5.832, 3.901, 7.694], [5.828, 5.827, 9.031], [3.886, 5.832, 10.418]]}}, "second_layer": {"material": "Si0.75Ge0.25", "cell": "one special quasirandom structure of 32 atoms", "unstrained_a_by_Vegards_law_A": 5.486, "mean_strain_in_plane_percent": 0.0, "strain_along_growth_axis_percent": -0.18, "mean_tensile_stress_in_plane_GPa": 0.2, "mean_bond_lengths_A": {"Ge–Ge": 2.429, "Si–Ge": 2.39, "Si–Si": 2.358}, "band_gap_eV": {"HSE06": 1.059, "HSE06 with spin–orbit coupling": 1.02}, "HSE06_valleys_above_conduction_edge_eV": {"Δ": [0.03, 0.04, 0.0], "X": [0.12, 0.16, 0.09], "L": [0.78, 0.79, 0.78, 0.79], "Γ": [2.09]}, "splitting_of_top_two_valence_bands_from_its_parents_under_this_strain_eV": 0.0, "small_cells_own_highest_level_above_the_valence_edge_eV": 0.005, "structure_before_relaxing": {"cell_A": [[7.758, 0.0, 0.0], [0.0, 7.758, 0.0], [0.0, 0.0, 10.972]], "symbols": ["Si", "Si", "Si", "Ge", "Ge", "Si", "Si", "Si", "Si", "Si", "Si", "Si", "Ge", "Si", "Ge", "Si", "Si", "Si", "Si", "Si", "Ge", "Si", "Si", "Si", "Si", "Ge", "Ge", "Si", "Si", "Ge", "Si", "Si"], "positions_A": [[0.0, 0.0, 0.686], [1.94, 0.0, 2.057], [1.94, 1.94, 3.429], [0.0, 1.94, 4.8], [0.0, 0.0, 6.172], [1.94, 0.0, 7.543], [1.94, 1.94, 8.915], [0.0, 1.94, 10.286], [0.0, 3.879, 0.686], [1.94, 3.879, 2.057], [1.94, 5.819, 3.429], [0.0, 5.819, 4.8], [0.0, 3.879, 6.172], [1.94, 3.879, 7.543], [1.94, 5.819, 8.915], [0.0, 5.819, 10.286], [3.879, 0.0, 0.686], [5.819, 0.0, 2.057], [5.819, 1.94, 3.429], [3.879, 1.94, 4.8], [3.879, 0.0, 6.172], [5.819, 0.0, 7.543], [5.819, 1.94, 8.915], [3.879, 1.94, 10.286], [3.879, 3.879, 0.686], [5.819, 3.879, 2.057], [5.819, 5.819, 3.429], [3.879, 5.819, 4.8], [3.879, 3.879, 6.172], [5.819, 3.879, 7.543], [5.819, 5.819, 8.915], [3.879, 5.819, 10.286]]}, "structure_after_relaxing": {"cell_A": [[7.758, 0.0, 0.0], [0.0, 7.758, 0.0], [0.0, 0.0, 10.953]], "symbols": ["Si", "Si", "Si", "Ge", "Ge", "Si", "Si", "Si", "Si", "Si", "Si", "Si", "Ge", "Si", "Ge", "Si", "Si", "Si", "Si", "Si", "Ge", "Si", "Si", "Si", "Si", "Ge", "Ge", "Si", "Si", "Ge", "Si", "Si"], "positions_A": [[0.004, 0.008, 0.691], [1.947, -0.003, 2.044], [1.967, 1.939, 3.381], [0.002, 1.931, 4.744], [0.004, -0.018, 6.189], [1.944, 0.024, 7.559], [1.944, 1.939, 8.907], [0.011, 1.937, 10.267], [0.024, 3.873, 0.664], [1.943, 3.882, 2.037], [1.944, 5.82, 3.403], [0.031, 5.826, 4.774], [0.025, 3.896, 6.16], [1.967, 3.855, 7.538], [1.947, 5.819, 8.914], [-0.016, 5.822, 10.293], [3.875, 0.003, 0.685], [5.811, 0.023, 2.03], [5.79, 1.919, 3.407], [3.874, 1.955, 4.767], [3.875, 0.006, 6.167], [5.814, -0.003, 7.576], [5.816, 1.92, 8.933], [3.87, 1.933, 10.272], [3.856, 3.877, 0.659], [5.816, 3.854, 2.023], [5.815, 5.84, 3.431], [3.848, 5.802, 4.793], [3.855, 3.872, 6.14], [5.789, 3.883, 7.554], [5.812, 5.839, 8.94], [3.896, 5.826, 10.298]]}}, "superlattice_before_relaxing": {"cell_A": [[7.758, 0.0, 0.0], [0.0, 7.758, 0.0], [0.0, 0.0, 33.2]], "symbols": ["Si", "Ge", "Ge", "Si", "Si", "Si", "Ge", "Si", "Ge", "Ge", "Si", "Si", "Ge", "Ge", "Si", "Ge", "Ge", "Si", "Ge", "Si", "Ge", "Si", "Ge", "Ge", "Ge", "Ge", "Si", "Ge", "Ge", "Si", "Si", "Ge", "Si", "Ge", "Ge", "Si", "Ge", "Ge", "Si", "Si", "Ge", "Si", "Ge", "Si", "Ge", "Ge", "Si", "Ge", "Si", "Si", "Si", "Ge", "Ge", "Si", "Si", "Si", "Si", "Si", "Si", "Si", "Ge", "Si", "Ge", "Si", "Si", "Si", "Si", "Si", "Ge", "Si", "Si", "Si", "Si", "Ge", "Ge", "Si", "Si", "Ge", "Si", "Si", "Si", "Si", "Si", "Ge", "Si", "Si", "Si", "Si", "Si", "Si", "Si", "Si", "Si", "Ge", "Ge", "Si"], "positions_A": [[7.73, 0.014, 0.699], [1.906, 7.738, 2.101], [1.933, 1.932, 3.551], [7.751, 1.908, 4.935], [7.757, 7.745, 6.289], [1.907, 7.736, 7.669], [1.901, 1.899, 9.086], [7.749, 1.908, 10.504], [7.758, 3.865, 0.671], [1.927, 3.902, 2.13], [1.904, 5.829, 3.519], [7.752, 5.852, 4.882], [7.729, 3.893, 6.26], [1.927, 3.899, 7.697], [1.93, 5.854, 9.057], [7.751, 5.854, 10.449], [3.909, 7.742, 0.726], [5.852, 7.736, 2.102], [5.826, 1.9, 3.522], [3.888, 1.926, 4.911], [3.879, 0.013, 6.318], [5.85, 7.737, 7.669], [5.857, 1.933, 9.057], [3.887, 1.928, 10.477], [3.879, 3.897, 0.699], [5.831, 3.901, 2.13], [5.856, 5.855, 3.494], [3.886, 5.831, 4.853], [3.91, 3.864, 6.289], [5.832, 3.901, 7.694], [5.828, 5.827, 9.031], [3.886, 5.832, 10.418], [7.73, 0.014, 11.88], [1.906, 7.738, 13.282], [1.933, 1.932, 14.732], [7.751, 1.908, 16.115], [7.758, 3.865, 11.852], [1.927, 3.902, 13.311], [1.904, 5.829, 14.7], [7.752, 5.852, 16.063], [3.909, 7.742, 11.907], [5.852, 7.736, 13.282], [5.826, 1.9, 14.702], [3.888, 1.926, 16.092], [3.879, 3.897, 11.879], [5.831, 3.901, 13.31], [5.856, 5.855, 14.674], [3.886, 5.831, 16.034], [0.004, 0.008, 17.461], [1.947, 7.756, 18.814], [1.967, 1.939, 20.152], [0.002, 1.931, 21.515], [0.004, 7.74, 22.96], [1.944, 0.024, 24.33], [1.944, 1.939, 25.678], [0.011, 1.937, 27.038], [0.024, 3.873, 17.435], [1.943, 3.882, 18.808], [1.944, 5.82, 20.174], [0.031, 5.826, 21.545], [0.025, 3.896, 22.931], [1.967, 3.855, 24.308], [1.947, 5.819, 25.685], [7.742, 5.822, 27.064], [3.875, 0.003, 17.456], [5.811, 0.023, 18.801], [5.79, 1.919, 20.178], [3.874, 1.955, 21.538], [3.875, 0.006, 22.938], [5.814, 7.755, 24.347], [5.816, 1.92, 25.704], [3.87, 1.933, 27.043], [3.856, 3.877, 17.43], [5.816, 3.854, 18.793], [5.815, 5.84, 20.202], [3.848, 5.802, 21.564], [3.855, 3.872, 22.91], [5.789, 3.883, 24.325], [5.812, 5.839, 25.711], [3.896, 5.826, 27.069], [0.004, 0.008, 28.414], [1.947, 7.756, 29.767], [1.967, 1.939, 31.105], [0.002, 1.931, 32.468], [0.024, 3.873, 28.388], [1.943, 3.882, 29.76], [1.944, 5.82, 31.127], [0.031, 5.826, 32.498], [3.875, 0.003, 28.409], [5.811, 0.023, 29.754], [5.79, 1.919, 31.13], [3.874, 1.955, 32.49], [3.856, 3.877, 28.383], [5.816, 3.854, 29.746], [5.815, 5.84, 31.154], [3.848, 5.802, 32.517]]}, "superlattice_after_relaxing": {"cell_A": [[7.758, 0.0, 0.0], [0.0, 7.758, 0.0], [0.0, 0.0, 33.2]], "symbols": ["Si", "Ge", "Ge", "Si", "Si", "Si", "Ge", "Si", "Ge", "Ge", "Si", "Si", "Ge", "Ge", "Si", "Ge", "Ge", "Si", "Ge", "Si", "Ge", "Si", "Ge", "Ge", "Ge", "Ge", "Si", "Ge", "Ge", "Si", "Si", "Ge", "Si", "Ge", "Ge", "Si", "Ge", "Ge", "Si", "Si", "Ge", "Si", "Ge", "Si", "Ge", "Ge", "Si", "Ge", "Si", "Si", "Si", "Ge", "Ge", "Si", "Si", "Si", "Si", "Si", "Si", "Si", "Ge", "Si", "Ge", "Si", "Si", "Si", "Si", "Si", "Ge", "Si", "Si", "Si", "Si", "Ge", "Ge", "Si", "Si", "Ge", "Si", "Si", "Si", "Si", "Si", "Ge", "Si", "Si", "Si", "Si", "Si", "Si", "Si", "Si", "Si", "Ge", "Ge", "Si"], "positions_A": [[7.747, -0.022, 0.702], [1.913, 7.741, 2.106], [1.934, 1.931, 3.555], [7.748, 1.907, 4.931], [7.756, 7.743, 6.284], [1.906, 7.734, 7.666], [1.899, 1.897, 9.087], [7.747, 1.906, 10.507], [7.763, 3.899, 0.676], [1.933, 3.897, 2.133], [1.91, 5.829, 3.517], [7.75, 5.852, 4.872], [7.726, 3.894, 6.255], [1.926, 3.899, 7.695], [1.929, 5.855, 9.057], [7.749, 5.855, 10.45], [3.894, 7.752, 0.693], [5.845, 7.734, 2.076], [5.827, 1.895, 3.51], [3.891, 1.925, 4.909], [3.881, 0.013, 6.317], [5.852, 7.736, 7.668], [5.858, 1.932, 9.056], [3.888, 1.927, 10.479], [3.874, 3.883, 0.675], [5.825, 3.901, 2.12], [5.85, 5.858, 3.482], [3.888, 5.83, 4.853], [3.913, 3.863, 6.289], [5.834, 3.901, 7.694], [5.829, 5.827, 9.029], [3.888, 5.834, 10.418], [7.725, 0.013, 11.885], [1.903, 7.736, 13.28], [1.935, 1.93, 14.724], [7.764, 1.93, 16.12], [7.757, 3.866, 11.855], [1.927, 3.906, 13.314], [1.901, 5.834, 14.705], [7.759, 5.832, 16.087], [3.913, 7.741, 11.914], [5.854, 7.736, 13.302], [5.825, 1.909, 14.72], [3.875, 1.927, 16.106], [3.879, 3.899, 11.881], [5.83, 3.903, 13.317], [5.859, 5.848, 14.695], [3.879, 5.834, 16.051], [0.003, -0.001, 17.467], [1.948, 7.753, 18.815], [1.967, 1.941, 20.145], [0.002, 1.933, 21.51], [0.004, 7.741, 22.96], [1.945, 0.025, 24.332], [1.945, 1.94, 25.68], [0.012, 1.938, 27.037], [0.024, 3.883, 17.429], [1.943, 3.886, 18.799], [1.946, 5.818, 20.173], [0.033, 5.826, 21.544], [0.026, 3.897, 22.931], [1.969, 3.854, 24.309], [1.948, 5.818, 25.685], [7.743, 5.821, 27.066], [3.876, 0.013, 17.462], [5.81, 0.016, 18.802], [5.789, 1.921, 20.167], [3.875, 1.956, 21.532], [3.875, 0.008, 22.937], [5.813, 7.756, 24.35], [5.815, 1.92, 25.707], [3.868, 1.935, 27.045], [3.856, 3.87, 17.423], [5.815, 3.863, 18.785], [5.813, 5.839, 20.206], [3.846, 5.802, 21.566], [3.854, 3.871, 22.909], [5.788, 3.883, 24.327], [5.811, 5.839, 25.715], [3.895, 5.825, 27.074], [0.005, 0.009, 28.408], [1.944, 7.756, 29.764], [1.965, 1.931, 31.112], [0.002, 1.903, 32.488], [0.025, 3.871, 28.389], [1.94, 3.881, 29.77], [1.935, 5.827, 31.129], [0.026, 5.85, 32.508], [3.874, 0.006, 28.408], [5.814, 0.026, 29.744], [5.792, 1.911, 31.132], [3.876, 1.932, 32.487], [3.854, 3.875, 28.39], [5.818, 3.851, 29.749], [5.822, 5.848, 31.143], [3.853, 5.825, 32.492]]}, "run_times": ["r²SCAN+rVV10 relaxation of a strained layer in VASP, 2 runs (32 atoms): 1,012 to 1,095 s each on 16 vCPUs (AMD EPYC, Intel Xeon).", "r²SCAN and HSE06 levels of a strained layer in VASP, 2 runs (32 atoms): 1,542 to 1,618 s each on 16 vCPUs (AMD EPYC).", "r²SCAN levels of a strained layer, without and with spin–orbit coupling, in VASP, 2 runs (32 atoms): 342 to 751 s each on 16 vCPUs (AMD EPYC, Intel Xeon).", "r²SCAN relaxation of the superlattice in VASP (96 atoms): 433 s on 60 vCPUs (AMD EPYC)."]}